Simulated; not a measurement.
{"formula": "CuPt4S8", "space_group": "R-3m", "property": "orbital make-up of the electronic states", "method": {"name": "r²SCAN, with Löwdin's projections of the states", "program": "our DFT code", "known_error": "In our tests on 61 crystals, our DFT code and VASP agreed within 0.05 eV on a centre and 1 point on a share nine times in ten, but another choice of orbitals often changes a share by 10 to 60% of itself, and typically moves a centre by 0.1 eV, or by 0.3 for an early metal's d and 0.7 for a metal's p."}, "notes": ["Our DFT code projects the states on free atoms' orbitals, made orthogonal by Löwdin's method, and our own script averages over energy, so counts and shares are approximate.", "A shell's centre is the mean energy of the middle 80% of its filled states, over all its element's atoms, and its marks are the means around their 10% and 90% points. Its count includes its share of the bonds, so a formally empty shell has one too.", "Energies are from the Fermi level, and states are counted down to −12 eV, or −17 for S 3p. A shell may have gaps between its marks, so its centre is a mean and needn't be a level. Weight in a distant band can pull a mark far out, and the centre too.", "Densities of states are of both spins, and are converged to about 5%, except beside narrow peaks and in dips. Those at the Fermi level are averaged over about 0.1 eV, so beside a steep edge they take in its tail.", "The rest of the states lies in shells that aren't named, such as most elements' outer s, or in no orbital, as between the atoms. Most metals' empty p shells aren't projected on, so their neighbours' counts and shares take in part of that weight.", "These states are calculated without spin–orbit coupling, which would split Pt 5d."], "values": {"filled_shells": {"Cu 3d": {"electrons_per_atom": 9.7, "centre_eV": -2.43, "lower_mark_eV": -4.1, "upper_mark_eV": -1.5}, "Pt 5d": {"electrons_per_atom": 8.3, "centre_eV": -4.81, "lower_mark_eV": -7.2, "upper_mark_eV": -2.3}, "S 3p": {"electrons_per_atom": 4.4, "centre_eV": -4.57, "lower_mark_eV": -7.3, "upper_mark_eV": -1.7}}, "states_at_the_fermi_level_per_eV_per_atom": 0.18, "mean_states_per_eV_per_atom_in_ranges_from_the_fermi_level": {"−1.5 to 0 eV": 0.23, "−0.3 to 0 eV": 0.15, "0 to 0.3 eV": 0.19, "0 to 1.5 eV": 0.67}, "shares_at_the_fermi_level_percent": {"S 3p": 45, "Pt 5d": 35, "Cu 3d": 5, "the rest": 14}, "states_at_the_fermi_level_per_eV_per_atom_of_its_element": {"Cu 3d": 0.12, "Pt 5d": 0.2, "S 3p": 0.13}}, "structure": {"cell": {"a": 7.082, "c": 17.13}, "sites": [["Cu", "3a", 0, 0, 0], ["Pt", "3b", 0, 0, 0.5], ["Pt", "9d", 0.5, 0, 0.5], ["S", "6c", 0, 0, 0.2396], ["S", "18h", 0.1604, 0.8396, 0.0921]], "relaxed_in": "r²SCAN", "starting_structure": "a calculated one from the Alexandria database"}, "ground_state": {"method": "r²SCAN", "program": "our DFT code", "energy_above_hull_meV_per_atom": 78, "magnetic_order": "none"}, "notes_on_the_results": {"notes": ["Within 1.5 eV of the Fermi level the density of states, per eV and atom and averaged over about 0.1 eV, is highest (1.07) at +1.20 eV. Within 1.5 eV of the Fermi level it is lowest (0.044) at −0.70 eV."]}, "run_times": {"this_property": ["Our DFT code, r²SCAN single point with density of states (13 atoms, 6×6×6 k-mesh, 12×12×12 k-mesh for the density of states): 29 s on 16 vCPUs (Intel Xeon)."]}}